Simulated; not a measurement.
{"formula": "Sr4SbSe2", "space_group": "Cmcm", "property": "orbital make-up of the electronic states", "method": {"name": "r²SCAN+rVV10, with Löwdin's projections of the states", "program": "our DFT code", "known_error": "In our tests on 61 crystals, our DFT code and VASP agreed within 0.05 eV on a centre and 1 point on a share nine times in ten, but another choice of orbitals often changes a share by 10 to 60% of itself, and typically moves a centre by 0.1 eV, or by 0.3 for an early metal's d and 0.7 for a metal's p."}, "notes": ["Our DFT code projects the states on free atoms' orbitals, made orthogonal by Löwdin's method, and our own script averages over energy, so counts and shares are approximate.", "A shell's centre is the mean energy of the middle 80% of its filled states, over all its element's atoms, and its marks are the means around their 10% and 90% points. Its count includes its share of the bonds, so a formally empty shell has one too.", "Energies are from the valence-band top, and states are counted down to −17 eV. A shell may have gaps between its marks, so its centre is a mean and needn't be a level. Weight in a distant band can pull a mark far out, and the centre too.", "The shares of the highest filled and the lowest empty state are means over any states that are degenerate with them. Those within 0.3 eV can differ, since a flatter band nearby can outweigh that state.", "The rest of the states lies in shells that aren't named, such as most elements' outer s, or in no orbital, as between the atoms. Most metals' empty p shells aren't projected on, so their neighbours' counts and shares take in part of that weight.", "The empty d shell of Sr is projected on for the shares, and not for the counts.", "The d shell of Sr is wide enough to take in part of the neighbours' states, so its weight in the filled states can be too high.", "These states are calculated without spin–orbit coupling, which would split Sb 5p and Se 4p.", "The remaining notes are on the crystal's structure and ground state.", "r²SCAN+rVV10 can choose the wrong magnetic order, or give one to a crystal that really has none."], "values": {"filled_shells": {"Sb 5s": {"electrons_per_atom": 1.8, "centre_eV": -8.68, "lower_mark_eV": -8.8, "upper_mark_eV": -8.2}, "Sb 5p": {"electrons_per_atom": 4.9, "centre_eV": -1.8, "lower_mark_eV": -2.4, "upper_mark_eV": -1.1}, "Se 4p": {"electrons_per_atom": 5.4, "centre_eV": -3.63, "lower_mark_eV": -4.3, "upper_mark_eV": -3.0}}, "shares_within_0.3_eV_of_the_valence_band_top_percent": {"Sr 4d": 64, "Sb 5p": 6, "Se 4p": 4, "Sb 5s": 1, "the rest": 25}, "shares_within_0.3_eV_of_the_conduction_band_bottom_percent": {"Sr 4d": 87, "Sb 5p": 2, "Se 4p": 1, "the rest": 10}, "shares_of_the_highest_filled_state_percent": {"Sr 4d": 61, "Sb 5p": 9, "Se 4p": 4, "the rest": 25}, "shares_of_the_lowest_empty_state_percent": {"Sr 4d": 86, "Sb 5s": 1, "the rest": 12}}, "structure": {"cell": {"a": 4.529, "b": 14.444, "c": 14.838}, "sites": [["Sr", "4a", 0, 0, 0], ["Sr", "4c", 0, 0.4448, 0.25], ["Sr", "8f", 0, 0.2706, 0.625], ["Sb", "4c", 0, 0.1118, 0.25], ["Se", "8f", 0, 0.3661, 0.0566]], "relaxed_in": "r²SCAN+rVV10", "starting_structure": "a calculated one from the Alexandria database"}, "ground_state": {"method": "r²SCAN+rVV10", "program": "our DFT code", "energy_above_hull_meV_per_atom": 68, "magnetic_order": "antiferromagnetic"}, "notes_on_the_results": {"notes": ["The remaining notes are on the crystal's structure and ground state.", "Each spin is spread over several atoms or lies between them. The spin density's absolute value adds up to 0.89 μB per formula unit, and the moments within atomic spheres, without their signs, to 0.16. The state that counts as parallel spins has a net moment of 1.00 μB per formula unit."]}, "run_times": {"this_property": ["Our DFT code, r²SCAN+rVV10 single point with density of states, 2 runs (28 atoms, 63 k-points, 192-point k-mesh for the density of states, spin-polarised): 13 to 20 min each on 16 vCPUs (Intel Xeon).", "Of these, the runs added for the analysis of the shells (methods run: r²SCAN+rVV10) used 3.5 vCPU-hours.", "A calculation may also rest on runs that weren't added for it."]}}